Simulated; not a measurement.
{"formula": "Cu3Au", "space_group": "Pm-3m", "property": "relaxed structure and ground state", "method": {"name": "r²SCAN", "program": "VASP 6.6.1", "in_general": "The crystal is relaxed with density functional theory in VASP, a plane-wave PAW code, using r²SCAN, a meta-GGA functional, with spin. DFT starts from a learned potential's guess (PET-MAD or PET-OMat) where that lies near the starting structure, and from the starting structure too where the guess goes far. A few collinear magnetic orders are tried wherever a moment survives, and the relaxation keeps the starting symmetry unless such an order lowers it. All this is at 0 K, for perfectly ordered crystals, without zero-point energy, spin–orbit coupling, a Hubbard U or long-range dispersion forces. VASP gives the energies, forces and stresses, and our own optimiser moves the atoms and the cell, with the stress corrected for the finite cutoff."}, "structure": {"cell": {"a": 3.732}, "sites": [["Cu", "3c", 0, 0.5, 0.5], ["Au", "1a", 0, 0, 0]], "relaxed_in": "r²SCAN", "starting_structure": "a measured one from the Crystallography Open Database", "before_relaxation": {"space_group": "Pm-3m", "cell": {"a": 3.74}, "sites": [["Cu", "3c", 0, 0.5, 0.5], ["Au", "1a", 0, 0, 0]]}}, "values": {"volume_Å3_per_atom": 13.0, "density_g_per_cm3": 12.38, "formation_energy_eV_per_atom": -0.04, "cohesive_energy_eV_per_atom": 3.81, "band_gap_eV": 0.0, "magnetic_order": "none"}, "measured": ["Measured at an unlisted temperature: a = 3.740 Å (Crystal Structures, page 89, 1973; COD 9013496). The relaxed volume is 0.6% smaller."], "notes_on_the_results": {"notes": ["Relaxed Cu₃Au: space group Pm-3m, 4 atoms in the primitive cell, 13.00 Å³ per atom, 12.38 g/cm³", "Neighbours: Cu has 8 Cu at 2.64 Å and 4 Au at 2.64 Å [cuboctahedron]. Au has 12 Cu at 2.64 Å [cuboctahedron]. The shortest Au–Au distance is 3.73 Å.", "Formation energy: −0.040 eV per atom, from fcc Cu (space group Fm-3m) and fcc Au (space group Fm-3m).", "Magnetism: no moments. No lower state came from starting with parallel spins.", "Band gap (r²SCAN): none, so it is a metal. The density of states at the Fermi level, averaged over about 0.1 eV, is 0.26 per eV per atom."]}, "run_times": {"this_calculation": ["VASP, r²SCAN single point, 3 runs (4 atoms, light settings): from 26 s (5×5×5 k-mesh, spin-polarised) to 39 s (500 k-points, spin-polarised) on 4 vCPUs (AMD EPYC), summing to 93 s.", "The learned potential PET-OMat, finite-difference Hessian to precondition DFT's relaxation, 2 runs (4 atoms): 10 to 13 s each on 4 vCPUs (AMD EPYC).", "VASP, r²SCAN relaxation (4 atoms, 500 k-points, 2 steps): 54 s on 4 vCPUs (AMD EPYC).", "VASP, r²SCAN relaxation (4 atoms, 2,000 k-points, 2 steps): 55 s on 16 vCPUs (AMD EPYC).", "VASP, r²SCAN single point with band energies (4 atoms, 864 k-points, bands at 85 k-points): 67 s on 4 vCPUs (AMD EPYC).", "Together these used 30 vCPU-minutes."]}}